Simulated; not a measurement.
{"formula": "CuAuTeSe3", "space_group": "P2_1/m", "property": "band gap", "method": {"name": "HSE06, without phonons or spin–orbit coupling, but for the values that name the coupling", "program": "dft", "known_error": "In our tests on 80 compounds of Cu or Ag, HSE06 missed the measured gap by 0.35 eV on average, and was usually too narrow."}, "notes": ["HSE06's band edges were sought on its k-mesh, at points where the ground state's bands lie at or near their edges, and where its own levels pointed to a narrower gap. So a place that symmetry doesn't fix is usually taken from those bands, and is only rough.", "The change that spin–orbit coupling makes to the gap is from HSE06 made self-consistent with it.", "Coordinates of k are in the reciprocal axes of the conventional cell.", "The remaining notes are on the crystal's structure and ground state.", "The ground state's two gaps alone don't show whether spin–orbit coupling has inverted the bands.", "r²SCAN puts Cu's and Ag's filled d levels too high, so such a compound's gap is typically 0.6 to 1.1 eV too narrow, and can close."], "structure": {"cell": {"a": 4.752, "b": 7.524, "c": 8.282, "beta": 96.91}, "sites": [["Cu", "2e", 0.4282, 0.25, 0.3453], ["Au", "2a", 0, 0, 0], ["Te", "2e", 0.6301, 0.25, 0.069], ["Se", "2e", 0.5705, 0.25, 0.6304], ["Se", "4f", 0.106, 0.5036, 0.3043]], "relaxed_in": "r²SCAN", "starting_structure": "a calculated one, made by putting other elements into a structure from the Materials Project or the Crystallography Open Database and relaxing it with the learned potential PET-OMat"}, "values": {"band_gap_eV": 0.33, "gap_type": "indirect", "valence_top_at": "zone-boundary point k = (0.5, 0, −0.5)", "conduction_bottom_at": "Γ", "least_direct_gap_eV": 0.96, "least_direct_gap_at": "near k = (0, 0.16, 0)", "band_gap_with_spin_orbit_eV": 0.37, "least_direct_gap_with_spin_orbit_eV": 0.93}, "ground_state": {"method": "r²SCAN", "program": "dft", "energy_above_hull_meV_per_atom": 45, "band_gap_eV": 0.0, "band_gap_with_spin_orbit_eV": 0.05, "magnetic_order": "none"}, "run_times": {"this_property": ["HSE06 single point with band energies, 9 runs (12 atoms): from 32 s (16 k-points, bands at 6 k-points) to 65 s (36 k-points, bands at 12 k-points) on 16 vCPUs (AMD EPYC), summing to 7.3 min.", "HSE06 single point, 3 runs (12 atoms): from 61 s (16 k-points) to 4.8 min (54 k-points) on 16 vCPUs (AMD EPYC), summing to 7.4 min.", "HSE06+SOC single point with band energies, 3 runs (12 atoms, 36 k-points): from 3.5 min (bands at 2 k-points) to 4.9 min (bands at 12 k-points) on 32 vCPUs (AMD EPYC), summing to 13 min.", "Together these used 11 vCPU-hours."]}}